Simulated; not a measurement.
{"formula": "C4H12CuN10O8", "space_group": "P2_1/c", "property": "band gap", "method": {"name": "HSE06, without phonons or spin–orbit coupling", "program": "dft", "known_error": "In our tests on nine magnetic oxides of copper, HSE06's gap was always wider than the measured one, by 1.4 eV on average."}, "notes": ["The least direct gap is taken within one spin.", "HSE06's band edges were sought on its k-mesh, at points where the ground state's bands lie at or near their edges, and where its own levels pointed to a narrower gap. So a place that symmetry doesn't fix is usually taken from those bands, and is only rough.", "Excitations within a partly filled d shell can absorb light far below this gap.", "Coordinates of k are in the reciprocal axes of the conventional cell.", "The remaining notes are on the crystal's structure and ground state.", "r²SCAN+rVV10 can choose the wrong magnetic order, or give one to a crystal that really has none."], "caution": "The crystal's structure or ground state is in some doubt; see the notes after the results.", "structure": {"cell": {"a": 6.792, "b": 7.241, "c": 12.696, "beta": 95.16}, "sites": [["Cu", "2a", 0, 0, 0], ["C", "4e", 0.3011, 0.258, 0.1065], ["C", "4e", 0.4822, 0.7108, 0.874], ["O", "4e", 0.1815, 0.6381, 0.3514], ["O", "4e", 0.2252, 0.5031, 0.8489], ["O", "4e", 0.4552, 0.0154, 0.8453], ["O", "4e", 0.4769, 0.5928, 0.1024], ["N", "4e", 0.116, 0.6636, 0.6177], ["N", "4e", 0.1906, 0.1845, 0.6812], ["N", "4e", 0.2287, 0.1718, 0.0219], ["N", "4e", 0.3666, 0.636, 0.356], ["N", "4e", 0.4034, 0.534, 0.8734], ["H", "4e", 0.017, 0.7355, 0.1312], ["H", "4e", 0.0412, 0.1937, 0.6693], ["H", "4e", 0.147, 0.5909, 0.6859], ["H", "4e", 0.244, 0.727, 0.6023], ["H", "4e", 0.2571, 0.1327, 0.7496], ["H", "4e", 0.3302, 0.155, 0.9684]], "relaxed_in": "r²SCAN+rVV10", "starting_structure": "a measured one from the Crystallography Open Database"}, "values": {"band_gap_eV": 2.8, "gap_type": "indirect", "valence_top_at": "zone-boundary point k = (0.5, 0.5, 0)", "conduction_bottom_at": "Γ", "least_direct_gap_eV": 2.86, "least_direct_gap_at": "near k = (0.5, 0.34, 0)", "sizes_of_the_largest_moments_within_atomic_spheres_μB": {"Cu": 0.7}}, "ground_state": {"method": "r²SCAN+rVV10", "program": "dft", "energy_above_hull_meV_per_atom": 464, "band_gap_eV": 1.42, "magnetic_order": "ferromagnetic", "kind_of_order_is_decided_in_this_method": false}, "notes_on_the_results": {"notes": ["Both edges belong to the majority spin.", "The remaining notes are on the crystal's structure and ground state.", "Its volume ends 6% smaller than in the measured structure from which it began. The calculation leaves out thermal and zero-point expansion.", "The magnetic order is undecided, since the lowest states are too close to rank with confidence."]}, "run_times": {"this_property": ["HSE06 single point with band energies (70 atoms, 12 k-points, bands at 8 k-points, spin-polarised): 2.3 min on 16 vCPUs (Intel Xeon)."]}}